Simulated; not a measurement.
{"formula": "La3Rh2Zn2Si4", "space_group": "Immm", "property": "optical response and colour of a metal", "method": {"name": "r²SCAN", "program": "dft", "known_error": "In our tests on 21 metals, its reflectance near 633 nm missed the measured one by 4 percentage points in the median, but by 19 to 28 in copper, TiN and AuAl₂, and in an earlier test by 38 in VN."}, "notes": ["The spectrum is that of independent particles, without local fields or spin–orbit coupling. The free electrons' damping isn't calculated, but taken as 0.1 eV. The transitions between bands are smeared by 0.1 eV, and their lifetimes, which would smooth peaks and dips, are left out.", "A reflectance is a flat surface's at normal incidence, and the colour is that of its mirror reflection in daylight. They and ε are means over polarisations. The film is free-standing and has that mean ε, and the sunlight is AM1.5G. The sphere is far smaller than the wavelength, and a value for a range is a mean over photon energy. The dip is the lowest clear local minimum from 390 to 750 nm, and its place is only rough.", "r²SCAN misplaces the f levels of La, so the transitions from or to them are unreliable.", "The lowest plasmon is taken as the first energy at which ε₁ rises through zero with an ε₂ under 2, or under 5 if that zero is sharp. The strongest peak of energy loss can lie far higher. Over 8 eV ε₁ often grazes zero, so the plasmon can be many eV wide, and another zero could have counted. Its energy hasn't been tested against measurement."], "structure": {"cell": {"a": 4.173, "b": 4.233, "c": 25.262}, "sites": [["La", "2a", 0, 0, 0], ["La", "4j", 0.5, 0, 0.1445], ["Rh", "4j", 0.5, 0, 0.4047], ["Zn", "4i", 0, 0, 0.2496], ["Si", "4i", 0, 0, 0.4522], ["Si", "4j", 0.5, 0, 0.3093]], "relaxed_in": "r²SCAN", "starting_structure": "a calculated one from the Open Quantum Materials Database"}, "values": {"unscreened_plasma_energy_of_free_electrons_eV": 3.46, "least_unscreened_plasma_energy_over_polarisations_eV": 3.02, "polarisation_of_plasmon_and_onset": "along a", "lowest_plasmon_eV": 14.14, "interband_onset_eV": null, "reflectance_percent": {"450 nm": 49, "550 nm": 52, "633 nm": 48, "650 nm": 47}, "permittivity_at_633_nm": {"ε1": 5.5, "ε2": 19}, "dip_in_reflectance": {"wavelength_nm": 670, "reflectance_percent": 47}, "interband_ε2": {"0.5 eV": 44, "0.75 eV": 30, "1 eV": 27, "1.25 eV": 25, "1.5 eV": 17, "2 eV": 19, "3 eV": 13, "5 eV": 8.8}, "colour_CIELAB": {"L*": 76, "a*": -3, "b*": 2, "C*": 3}, "sunlight_absorbed_by_an_opaque_piece_percent": 46, "daylight_through_a_10_nm_film_percent": 24, "width_of_hyperbolic_range_eV": 0.0, "absorption_of_a_small_sphere_in_water_um2_per_um3": {"400 to 700 nm": 15, "700 to 1350 nm": 6.3}, "mean_interband_ε2_from_800_to_2500_nm": 27}, "ground_state": {"method": "r²SCAN", "program": "dft", "energy_above_hull_meV_per_atom": 90, "magnetic_order": "none"}, "notes_on_the_results": {"notes": ["The free electrons' plasma energy is 3.46 eV (4.2 along a, 3.0 along b and 3.1 along c). The plasmon is given for light polarised along a, where the crystal conducts best. That polarisation's ε₁ first rises through zero at 1.80 eV, but with an ε₂ of 12 that is too damped to count as a plasmon. The lowest zero that is sharp, or has little loss, is the plasmon at 14.14 eV.", "For light polarised along a, the ε₂ of the transitions between bands is already over 1 at 0.3 eV, the lowest energy that is looked at, so no onset is given. A clear window, in which it stays under 1 just above the plasmon, is looked for only where the plasmon lies under 5 eV.", "At 633 nm, by axis, ε is 3.0 + 13i along a, 6.9 + 29i along b and 6.6 + 15i along c. Depending on the polarisation, it reflects 43% along a, 57% along b and 44% along c, a contrast of 13 points by the unrounded values.", "The absorption of a small sphere of it in water has no strong, clear peak between 0.5 and 5 eV, but rises to 57 μm² per μm³ by 5 eV. The sphere's plasmon needs ε₁ near −3.5 and a small ε₂.", "From 3.25 eV to 4.91 eV, ε₁ is negative for one polarisation and positive for another, and that is the widest of several such stretches. But to count as hyperbolic it has to be larger in size than ε₂ in both, and no such range is 0.05 eV wide. Within that stretch it comes nearest at 4.20 eV, where ε is −1.9 + 11i along a, −0.83 + 10i along b and 1.3 + 9.0i along c."]}, "run_times": {"this_property": ["r²SCAN single point with independent-particle optics (11 atoms, 288 k-points, 166 bands, k·p interpolation between the k-points): 2.3 min on 4 vCPUs (Intel Xeon)."]}}